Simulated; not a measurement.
{"formula": "Ta2Ru3Al", "space_group": "P4/mmm", "property": "magnetic moments under pressure", "method": {"name": "r²SCAN, from cells of slightly less and more volume with the shape and atoms relaxed, at 0 K", "program": "dft", "known_error": "In our tests of r²SCAN on three strongly magnetic metals, the net moment's fall with pressure was within 12% of the measured one in two of them, but three times too small in YFe₂, and in 29 crystals whose d ln m/d ln V was 1 or more, another meta-GGA found no magnetic order in half, and typically differed by a factor of two in the rest."}, "notes": ["The values leave out spin–orbit coupling.", "The remaining notes are on the crystal's structure and ground state.", "The magnetic orders were compared without spin–orbit coupling, which is strong on Ru, and can change which is lowest."], "caution": "The crystal's structure or ground state is in some doubt; see the notes after the results.", "values": {"log_moment_slope_with_log_volume": 6.98, "hydrostatic_bulk_modulus_GPa": 247}, "structure": {"cell": {"a": 3.118, "c": 9.223}, "sites": [["Ta", "2g", 0, 0, 0.1735], ["Ru", "1c", 0.5, 0.5, 0], ["Ru", "2h", 0.5, 0.5, 0.3387], ["Al", "1b", 0, 0, 0.5]], "relaxed_in": "r²SCAN", "starting_structure": "a calculated one from the Alexandria database"}, "ground_state": {"method": "r²SCAN", "program": "dft", "energy_above_hull_meV_per_atom": 91, "magnetic_order": "ferromagnetic", "kind_of_order_is_decided_in_this_method": false}, "notes_on_the_results": {"notes": ["With 2% less and more volume (steps of 0.02 in ln V), and the shape and atoms relaxed, in the same magnetic order, the pressure changes by +5.16 and −4.72 GPa, which is a bulk modulus of 247 GPa. Each 1% of volume changes a by 0.36% and c by 0.28%.", "The integral of the spin density's size, which is 0.07 μB per atom, changes by −14.48% when squeezed and by +13.43% when stretched, so d ln m/d ln V is 6.98. The net moment changes by −0.046 and +0.041 μB per formula unit.", "The remaining notes are on the crystal's structure and ground state.", "The magnetic order is undecided, since the lowest states are too close to rank with confidence. DFT often gives a metal weak moments that the real one lacks, so this one's may not be real."]}, "run_times": {"this_property": ["r²SCAN relaxation in a fixed cell, 7 runs (6 atoms, 968 k-points, spin-polarised): from 15 s to 27 s (both of those: 3 steps) on 16 vCPUs (Intel Xeon), summing to 2.5 min."]}}